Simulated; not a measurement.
{"formula": "LaOSe", "space_group": "I4/mmm", "property": "effective masses", "method": {"name": "r²SCAN without spin–orbit coupling or phonons, as the bare bands' conductivity masses, averaged over each edge's carriers at 300 K", "program": "The DFT code and BoltzTraP2 26.3.1", "known_error": "In our tests against HSE06 with spin–orbit coupling, r²SCAN's mean masses were 8% off for the electrons of 12 semiconductors and 13% off for the holes of nine, which were mostly too light."}, "notes": ["A carrier's mass is the harmonic mean over directions.", "The distance to the next band is the least at one k-point, among the states within 0.1 eV of the edge.", "Coordinates of k are in the reciprocal axes of the conventional cell.", "The remaining notes are on the crystal's structure and ground state.", "The gap in r²SCAN is typically 20 to 30% too narrow, by our tests."], "values": {"electron_mass_mₑ": 0.64, "electron_masses_by_direction_mₑ": {"in the ab plane": 0.9, "along c": 0.41}, "electron_density_of_states_mass_mₑ": 0.64, "effective_density_of_conduction_states_at_300_K_per_cm3": 1.3e+19, "conduction_bottom_at": "zone-boundary point k = (0, 0, 1)", "distance_to_the_next_conduction_band_eV": 1.18, "hole_mass_mₑ": 0.9, "hole_masses_by_direction_mₑ": {"in the ab plane": 0.83, "along c": 1.1}, "hole_density_of_states_mass_mₑ": 1.6, "effective_density_of_valence_states_at_300_K_per_cm3": 5.3e+19, "valence_top_at": "zone-boundary point k = (0, 0, 1)", "distance_to_the_next_valence_band_eV": 0.0}, "structure": {"cell": {"a": 4.127, "c": 15.758}, "sites": [["La", "4e", 0, 0, 0.172], ["O", "4d", 0, 0.5, 0.25], ["Se", "4e", 0, 0, 0.4249]], "relaxed_in": "r²SCAN", "starting_structure": "a calculated one from the Alexandria database"}, "ground_state": {"method": "r²SCAN", "program": "dft", "energy_above_hull_meV_per_atom": 40, "magnetic_order": "none"}, "notes_on_the_results": {"notes": ["Two bands meet at the valence top, to within 5 meV.", "The remaining notes are on the crystal's structure and ground state.", "Another structure of this formula, one built by analogy with a form of LaOS, in space group Cmce, lies 11 meV per atom below the crystal."]}, "run_times": {"this_property": ["r²SCAN single point with band energies, 4 runs (6 atoms, 64 k-points): from 4 s (bands at 48 k-points) to 24 s (bands at 145 k-points) on 4 vCPUs, summing to 46 s.", "r²SCAN single point with band energies, 2 runs (6 atoms, 64 k-points, bands at 320 k-points): 6 to 8 s each on 16 vCPUs (Intel Xeon).", "BoltzTraP2, band interpolation and Boltzmann transport (6 atoms, 3 bands, 388 irreducible k-points): 14 s on 4 vCPUs (AMD EPYC).", "Together these used 7.7 vCPU-minutes."]}}